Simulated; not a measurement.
{"formula": "TlTcCl4", "space_group": "P-1", "property": "effective masses", "method": {"name": "r²SCAN+rVV10 without spin–orbit coupling or phonons, as the bare bands' conductivity masses, averaged over each edge's carriers at 300 K", "program": "The DFT code and BoltzTraP2 26.3.1", "known_error": "We have no test on magnets or on bands as narrow as its holes', whose masses depend strongly on the functional, and whose real carriers often hop as small polarons."}, "notes": ["A carrier's mass is the harmonic mean over directions.", "The distance to the next band is the least at one k-point, among the states within 0.1 eV of the edge.", "Spin–orbit coupling on its heavy atoms can change the masses markedly.", "The moments are held in their order, which a real crystal may have lost at 300 K. Another order, even of nearly the same energy, can halve or double a heavy mass.", "The remaining notes are on the crystal's structure and ground state.", "Without a U, the gap in r²SCAN+rVV10 of a compound with moments on an open d shell can be several times too narrow.", "r²SCAN+rVV10 can choose the wrong magnetic order, or give one to a crystal that really has none."], "caution": "Some of these results are doubtful; see the notes after them.", "structure": {"cell": {"a": 6.346, "b": 7.611, "c": 8.165, "alpha": 116.26, "beta": 97.57, "gamma": 108.95}, "sites": [["Tl", "2i", 0.0015, 0.2754, 0.0416], ["Tc", "2i", 0.007, 0.1418, 0.495], ["Cl", "2i", 0.2588, 0.7689, 0.3555], ["Cl", "2i", 0.2821, 0.0055, 0.7985], ["Cl", "2i", 0.2816, 0.2047, 0.3407], ["Cl", "2i", 0.301, 0.4351, 0.781]], "relaxed_in": "r²SCAN+rVV10", "starting_structure": "a calculated one from the Alexandria database"}, "values": {"electron_mass_mₑ": 2.8, "electron_masses_by_direction_mₑ": {"at 16° from b": 2.2, "at 13° from [011]": 2.3, "at 3° from the normal to the bc plane": 5.6}, "electron_mass_within_layers_mₑ": 2.3, "electron_density_of_states_mass_mₑ": 2.4, "effective_density_of_conduction_states_at_300_K_per_cm3": 9.5e+19, "distance_to_the_next_conduction_band_of_its_spin_eV": 0.06, "hole_mass_mₑ": 3.2, "hole_masses_by_direction_mₑ": {"at 20° from the normal to the ab plane": 1.8, "at 11° from b": 4.7, "at 23° from [10−1]": 6.2}, "hole_mass_within_layers_mₑ": 3.1, "hole_density_of_states_mass_mₑ": 4.0, "effective_density_of_valence_states_at_300_K_per_cm3": 2e+20, "distance_to_the_next_valence_band_of_its_spin_eV": 0.05}, "ground_state": {"method": "r²SCAN+rVV10", "program": "dft", "energy_above_hull_meV_per_atom": 65, "magnetic_order": "antiferromagnetic"}, "notes_on_the_results": {"notes": ["The gap of these bands, 1.22 eV, is well under HSE06's, 2.26, so their edges may be other states than the real ones, or have other shapes.", "The magnetic cell is twice as large as the crystal's primitive cell. That folds the bands, so the next band can be the same one, brought from another wavevector."]}, "run_times": {"this_property": ["r²SCAN+rVV10 single point with band energies, 6 runs (24 atoms, 75 k-points, spin-polarised): from 57 s (bands at 1 k-point) to 4.0 min (bands at 320 k-points) on 16 vCPUs, summing to 13 min.", "BoltzTraP2, band interpolation and Boltzmann transport (24 atoms, 12 bands, 574 irreducible k-points): 5 s on 4 vCPUs (AMD EPYC).", "Together these used 3.4 vCPU-hours."]}}